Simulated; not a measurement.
{"formula": "Pt5InP", "space_group": "P4/mmm", "property": "pair of antisites", "of": {"defect": "In and Pt on each other's sites", "charge": 0}, "method": {"name": "r²SCAN supercell, relaxed in a fixed cell", "program": "dft", "known_error": "It wasn't checked against measurement; in our tests larger cells changed it by up to 0.52 eV, and may change it by more where the two atoms aren't neighbours or leave their sites."}, "notes": ["Two nearby atoms of unlike elements, from among In and Pt, were exchanged in a supercell of 56 atoms that repeats every 10.6 Å, and all atoms were relaxed in the fixed cell.", "An element's sites are numbered in the order in which the structure lists them.", "The values leave out spin–orbit coupling."], "structure": {"cell": {"a": 3.963, "c": 7.025}, "sites": [["Pt", "1a", 0, 0, 0], ["Pt", "4i", 0, 0.5, 0.2977], ["In", "1c", 0.5, 0.5, 0], ["P", "1b", 0, 0, 0.5]], "relaxed_in": "r²SCAN", "starting_structure": "a calculated one from the Materials Project"}, "values": {"energy_to_exchange_two_nearby_atoms_eV": 2.79}, "ground_state": {"method": "r²SCAN", "program": "dft", "energy_above_hull_meV_per_atom": 0, "magnetic_order": "none"}, "notes_on_the_results": {"notes": ["The cheapest pair is In–Pt2 (2.88 Å), whose exchange takes 2.79 eV.", "The mean distance to the atoms that were nearest to each site goes from 2.85 to 2.84 Å with Pt on In's site (11 Pt and 1 In, which end at 2.69 to 2.92 Å) and from 2.44 to 2.75 Å with In on Pt2's site (2 P).", "A learned potential (PET-OMat) gave DFT its first guesses, and found no other low minimum by pushing the atoms around this pair, leaving aside any in which it goes back. Also relaxed: In–Pt1 (2.80 Å), 0.07 eV higher."]}, "run_times": {"this_property": ["The learned potential PET-OMat, relaxations of a supercell with an antisite pair (56 atoms, 2 defect positions): 25 s on 16 vCPUs (AMD EPYC).", "r²SCAN relaxation in a fixed cell, 3 runs (56 atoms, 16 k-points, 4 steps): 26 to 38 s each on 16 vCPUs (AMD EPYC), summing to 99 s.", "r²SCAN single point, 6 runs (56 atoms): from 44 s (16 k-points, spin-polarised) to 3.5 min (192 k-points) on 16 vCPUs (AMD EPYC), summing to 8.8 min.", "r²SCAN single point, 2 runs (7 atoms): 7 s (128 k-points) and 25 s (1,536 k-points) on 4 vCPUs (AMD EPYC).", "Together these used 2.9 vCPU-hours.", "Its runs, timed or not, include those on the perfect crystal."]}}